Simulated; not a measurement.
{"formula": "NaAgCu2F8", "space_group": "I-4", "property": "effective masses", "method": {"name": "r²SCAN without spin–orbit coupling or phonons, as the bare bands' conductivity masses, averaged over each edge's carriers at 300 K", "program": "The DFT code and BoltzTraP2 26.3.1"}, "notes": ["A carrier's mass is the harmonic mean over directions.", "The distance to the next band is the least at one k-point, among the states within 0.1 eV of the edge.", "A density-of-states mass gives the effective density of states at 300 K, and can lie under the conductivity mass where a band isn't parabolic.", "Values are capped at 50 mₑ. A heavier mass is only rough, and the interpolation's noise can make it far too light.", "Coordinates of k are in the reciprocal axes of the conventional cell."], "caution": "Some of these results are doubtful; see the notes after them.", "structure": {"cell": {"a": 5.437, "c": 10.027}, "sites": [["Na", "2a", 0, 0, 0], ["Ag", "2c", 0, 0.5, 0.25], ["Cu", "2b", 0, 0, 0.5], ["Cu", "2d", 0, 0.5, 0.75], ["F", "8g", 0.1236, 0.298, 0.4934], ["F", "8g", 0.1385, 0.7995, 0.7578]], "relaxed_in": "r²SCAN", "starting_structure": "a calculated one from the Alexandria database"}, "values": {"electron_mass_mₑ": 26, "electron_masses_by_direction_mₑ": {"in the ab plane": 20, "along c": "over 50"}, "electron_density_of_states_mass_mₑ": 21, "effective_density_of_conduction_states_at_300_K_per_cm3": 2.4e+21, "conduction_bottom_at": "Γ", "distance_to_the_next_conduction_band_eV": 0.03, "hole_mass_mₑ": 2.4, "hole_masses_by_direction_mₑ": {"in the ab plane": 1.6, "along c": "over 50"}, "hole_density_of_states_mass_mₑ": 16, "effective_density_of_valence_states_at_300_K_per_cm3": 1.6e+21, "valence_top_at": "zone-boundary point k = (0.5, 0.5, 0.5)", "distance_to_the_next_valence_band_eV": 0.64}, "ground_state": {"method": "r²SCAN", "program": "dft", "energy_above_hull_meV_per_atom": 104, "magnetic_order": "none"}, "notes_on_the_results": {"notes": ["Electrons, whose edge lies at Γ: 19.6 mₑ in the ab plane and 73 along c, with a harmonic mean of 25.9. Their density-of-states mass, with all bands and valleys, is 20.8 mₑ. At the edge's own wavevector, the next band lies 0.92 eV higher. Among the states within 0.1 eV of the edge, that vertical distance falls to about 0.03 eV.", "Holes, whose edge lies at the zone-boundary point k = (0.5, 0.5, 0.5): 1.60 mₑ in the ab plane and 830 along c, with a harmonic mean of 2.40. Their density-of-states mass, with all bands and valleys, is 15.7 mₑ. At the edge's own wavevector, the next band lies 0.81 eV lower. Among the states within 0.1 eV of the edge, that vertical distance falls to about 0.64 eV.", "HSE06 puts the conduction bottom at zone-boundary point k = (0.5, 0, 0.5), so the electrons' masses may differ from these.", "HSE06 puts the valence top at zone-boundary point k = (0.5, 0, 0.5), so the holes' masses may differ from these.", "The gap of these bands, 0.42 eV, is well under HSE06's with spin–orbit coupling, 1.16, but HSE06 can overstate the gaps of such compounds, so either may be the nearer.", "The remaining notes are on the crystal's structure and ground state.", "In r²SCAN, a gap as narrow as this crystal's is often half the real one, or less."], "on_the_method": {"known_error": "We have no test on bands as narrow as its electrons', whose masses depend strongly on the functional, and whose real carriers often hop as small polarons."}}, "run_times": {"this_property": ["r²SCAN single point with band energies, 2 runs (12 atoms, 144 k-points): 12 s (bands at 1 k-point) and 42 s (bands at 67 k-points) on 4 vCPUs (Intel Xeon).", "r²SCAN single point with band energies, 5 runs (12 atoms, 144 k-points): from 9 s (bands at 261 k-points) to 24 s (bands at 275 k-points) on 16 vCPUs, summing to 81 s.", "BoltzTraP2, band interpolation and Boltzmann transport (12 atoms, 3 bands, 695 irreducible k-points): 41 s on 4 vCPUs (AMD EPYC).", "Together these used 28 vCPU-minutes."]}}